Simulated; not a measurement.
{"formula": "Hf2MoC3", "space_group": "P-3m1", "property": "plasma frequency and Fermi velocity", "method": {"name": "r²SCAN", "program": "The DFT code and BoltzTraP2 26.3.1", "known_error": "In our tests on 28 metals, its plasma frequencies missed the measured ones by 13% in the median and were mostly too high, most of all in the magnets Fe and FeSn, at 1.7 and 2.6 times the measured."}, "notes": ["BoltzTraP2 interpolated the bands from 303 irreducible k-points. The sums over the Fermi surface are at 300 K, without spin–orbit coupling. The plasma frequency is Drude's, unscreened. All electrons are taken to have one mean free path λ, which isn't calculated. Correlations that make electrons heavier are left out."], "values": {"plasma_frequency_eV": 3.1, "rms_fermi_velocity_1e5_m_per_s": 4.48, "resistivity_times_mean_free_path_1e-16_ohm_m2": 24.8, "lowest_plasma_frequency_eV": 2.98, "highest_plasma_frequency_eV": 3.15, "resistivity_times_mean_free_path_along_best_axis_1e-16_ohm_m2": 23.0, "resistivity_times_mean_free_path_along_worst_axis_1e-16_ohm_m2": 29.2}, "structure": {"cell": {"a": 3.212, "c": 7.838}, "sites": [["Hf", "2d", "1/3", "2/3", 0.3266], ["Mo", "1a", 0, 0, 0], ["C", "1b", 0, 0, 0.5], ["C", "2d", "1/3", "2/3", 0.8436]], "relaxed_in": "r²SCAN", "starting_structure": "a calculated one from the Open Quantum Materials Database"}, "ground_state": {"method": "r²SCAN", "program": "dft", "energy_above_hull_meV_per_atom": 79, "magnetic_order": "none"}, "notes_on_the_results": {"notes": ["The plasma frequency is 3.15 eV in the ab plane and 2.98 along c, with a root mean square of 3.10. On their own k-mesh, these sums have 0.21 states per eV and atom at the Fermi level.", "The resistivity times λ is 23.0 × 10⁻¹⁶ Ω m² in the ab plane and 29.2 along c, with a harmonic mean of 24.8.", "The remaining notes are on the crystal's structure and ground state.", "The crystal lies 79 meV per atom above another structure of this formula, one from our own calculations in space group P6_3/mmc."]}, "run_times": {"this_property": ["r²SCAN single point with band energies, 3 runs (6 atoms, 576 k-points): from 12 s (bands at 119 k-points) to 15 s (bands at 303 k-points) on 4 vCPUs (AMD EPYC), summing to 41 s.", "BoltzTraP2, band interpolation and Boltzmann transport, 2 runs (6 atoms, 4 bands): 4 s (119 irreducible k-points) and 4 s (303 irreducible k-points) on 4 vCPUs (Intel Xeon).", "Together these used 3.3 vCPU-minutes."]}}